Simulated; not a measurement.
{"formula": "Sr2BiPtO6", "space_group": "C2/m", "property": "a calculation that gave no result", "of": {"calculation": "magnetocrystalline anisotropy", "settings": {"functional": "r2SCAN", "self-consistent": false}}, "method": {"name": "magnetocrystalline anisotropy, for the crystal as relaxed in r²SCAN", "program": "dft"}, "notes": ["The remaining notes are on the crystal's structure and ground state.", "With spin–orbit coupling a gap in r²SCAN is usually too narrow, so it needn't be nearer the real one than the gap without.", "The magnetic orders were compared without spin–orbit coupling, which is strong on Pt, and can change which is lowest.", "r²SCAN can choose the wrong magnetic order, or give one to a crystal that really has none."], "caution": "The crystal's structure or ground state is in some doubt; see the notes after the results.", "structure": {"cell": {"a": 11.407, "b": 5.572, "c": 5.001, "beta": 109.95}, "sites": [["Sr", "4i", 0.2662, 0, 0.7908], ["Bi", "2a", 0, 0, 0], ["Pt", "2d", 0, 0.5, 0.5], ["O", "4i", 0.1816, 0, 0.2711], ["O", "8j", 0.0794, 0.2601, 0.7868]], "relaxed_in": "r²SCAN", "starting_structure": "a calculated one from the Alexandria database"}, "ground_state": {"method": "r²SCAN", "program": "dft", "energy_above_hull_meV_per_atom": 61, "magnetic_order": "antiferromagnetic"}, "notes_on_the_results": {"notes": ["The anisotropy is not settled, since second variation couldn't be solved, and self-consistent runs alone aren't made for an order of so low a symmetry. The finest k-mesh has 60 points, with a smearing of 0.05 eV.", "The remaining notes are on the crystal's structure and ground state.", "Without a U, the gap in r²SCAN of a compound with moments on an open d shell can be several times too narrow."]}, "run_times": {"this_calculation": ["r²SCAN single point with force-theorem magnetic anisotropy, stopped by an error (20 atoms, 60 k-points, spin-polarised): 78 s on 16 vCPUs (Intel Xeon).", "r²SCAN single point (20 atoms, 60 k-points, spin-polarised): 17 s on 16 vCPUs (AMD EPYC).", "pymatgen, Ewald sums of magnetic dipoles: 1 s on 4 vCPUs (Intel Xeon).", "Together these used 25 vCPU-minutes."]}}